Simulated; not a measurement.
{"formula": "Tl2AgU2S6", "space_group": "C2/m", "property": "orbital make-up of the electronic states", "method": {"name": "r²SCAN+rVV10, with Löwdin's projections of the states", "program": "our DFT code", "known_error": "In our tests on 61 crystals, our DFT code and VASP agreed within 0.05 eV on a centre and 1 point on a share nine times in ten, but another choice of orbitals often changes a share by 10 to 60% of itself, and typically moves a centre by 0.1 eV, or by 0.3 for an early metal's d and 0.7 for a metal's p."}, "notes": ["Our DFT code projects the states on free atoms' orbitals, made orthogonal by Löwdin's method, and our own script averages over energy, so counts and shares are approximate.", "A shell's centre is the mean energy of the middle 80% of its filled states, over all its element's atoms, and its marks are the means around their 10% and 90% points. Its count includes its share of the bonds, so a formally empty shell has one too.", "Energies are from the Fermi level, and states are counted down to −12 eV, or −17 for Tl 6s, Tl 6p, U 6d and S 3p. A shell may have gaps between its marks, so its centre is a mean and needn't be a level. Weight in a distant band can pull a mark far out, and the centre too.", "In reality the 5f states of U are much changed by spin–orbit coupling and by correlation, which are left out, so their figures are only a rough guide.", "Densities of states are of both spins, and are converged to about 5%, except beside narrow peaks and in dips. Those at the Fermi level are averaged over about 0.1 eV, so beside a steep edge they take in its tail.", "The rest of the states lies in shells that aren't named, such as most elements' outer s, or in no orbital, as between the atoms. Most metals' empty p shells aren't projected on, so their neighbours' counts and shares take in part of that weight.", "The d shell of U is wide enough to take in part of the neighbours' states, so its weight in the filled states and at the Fermi level can be too high.", "These states are calculated without spin–orbit coupling, which would split Tl 6p.", "The remaining notes are on the crystal's structure and ground state.", "A partly filled 5f shell has several states in r²SCAN, and a calculation can end in one that is up to 0.1 eV per atom above the lowest, with another gap and another ranking of the magnetic orders.", "The ground state's moments on uranium are the spins alone, without the orbital moments that spin–orbit coupling brings. The real moments on uranium, and their order, may be quite different, or they may vanish.", "r²SCAN puts the filled 5f levels of uranium too high and the empty ones too low, which can close a gap, and then makes its magnetic order unreliable.", "r²SCAN+rVV10 can give a metal moments that are too large, or that the real one lacks, and can choose the wrong order."], "caution": "The crystal's structure or ground state is in some doubt; see the notes after the results.", "structure": {"cell": {"a": 6.754, "b": 11.989, "c": 7.702, "beta": 105.14}, "sites": [["Tl", "4g", 0, 0.1544, 0], ["Ag", "2c", 0, 0, 0.5], ["U", "4h", 0, 0.3345, 0.5], ["S", "4i", 0.2829, 0, 0.3103], ["S", "8j", 0.2399, 0.1837, 0.7044]], "relaxed_in": "r²SCAN+rVV10", "starting_structure": "a calculated one from the Alexandria database"}, "values": {"filled_shells": {"Tl 6s": {"electrons_per_atom": 1.9, "centre_eV": -4.82, "lower_mark_eV": -6.4, "upper_mark_eV": -1.6}, "Tl 6p": {"electrons_per_atom": 0.9, "centre_eV": null, "lower_mark_eV": null, "upper_mark_eV": -2.1}, "Ag 4d": {"electrons_per_atom": 9.8, "centre_eV": -3.68, "lower_mark_eV": -4.5, "upper_mark_eV": -2.0}, "U 6d": {"electrons_per_atom": 2.5, "centre_eV": null, "lower_mark_eV": null, "upper_mark_eV": -2.2}, "U 5f": {"electrons_per_atom": 2.8, "centre_eV": -1.38, "lower_mark_eV": -3.0, "upper_mark_eV": -0.3}, "S 3p": {"electrons_per_atom": 4.4, "centre_eV": -3.06, "lower_mark_eV": -4.7, "upper_mark_eV": -1.6}}, "states_at_the_fermi_level_per_eV_per_atom": 0.12, "mean_states_per_eV_per_atom_in_ranges_from_the_fermi_level": {"−1.5 to 0 eV": 0.42, "−0.3 to 0 eV": 0.23, "0 to 0.3 eV": 0.26, "0 to 1.5 eV": 0.98}, "shares_at_the_fermi_level_percent": {"U 5f": 81, "S 3p": 7, "U 6d": 7, "Tl 6p": 1, "the rest": 3}, "states_at_the_fermi_level_per_eV_per_atom_of_its_element": {"Tl 6s": 0.002, "Tl 6p": 0.007, "Ag 4d": 0.006, "U 6d": 0.048, "U 5f": 0.55, "S 3p": 0.016}}, "ground_state": {"method": "r²SCAN+rVV10", "program": "our DFT code", "energy_above_hull_meV_per_atom": 30, "magnetic_order": "ferromagnetic", "kind_of_order_is_decided_in_this_method": false}, "notes_on_the_results": {"notes": ["Part of Tl 6p lies far down, among the s bands, which pull its lower mark down to −12.7 eV, and can pull its centre too, which comes out at −5.08 eV, so neither is given as a value.", "Part of U 6d lies far down, among the s bands, which pull its lower mark down to −13.0 eV, and can pull its centre too, which comes out at −5.20 eV, so neither is given as a value.", "Within 1.5 eV of the Fermi level the density of states, per eV and atom and averaged over about 0.1 eV, is highest (2.32) at +1.25 eV. Unaveraged, it is under 0.002, as in a gap or a very light band, from about −0.63 to −0.33 eV.", "The remaining notes are on the crystal's structure and ground state.", "The magnetic order is undecided, since the lowest states are too close to rank with confidence.", "The ground state's bands, in r²SCAN+rVV10, touch or overlap only slightly, and that functional can close a real gap.", "The ground state leaves out spin–orbit coupling, which would change its few states at the Fermi level."]}, "run_times": {"this_property": ["Our DFT code, r²SCAN+rVV10 single point with density of states (11 atoms, 360 k-points, 7,569-point k-mesh for the density of states, spin-polarised): 10 min on 16 vCPUs (Intel Xeon)."]}}